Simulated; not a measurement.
{"formula": "GaTaO4", "space_group": "C2/m", "property": "Seebeck coefficient against doping and temperature", "of": {"carriers": "electrons"}, "method": {"name": "Boltzmann equation at a constant relaxation time, on r²SCAN's bands with spin–orbit coupling", "program": "The DFT code and BoltzTraP2 26.3.1", "known_error": "In our only tests with gaps over 1 eV in r²SCAN, on three oxides and TiCoSb, whose gaps reach 2.2 eV, it fell short of all 14 measured coefficients, typically by a third."}, "notes": ["BoltzTraP2 interpolated the bands from 141 k-points that symmetry leaves distinct, and misses further points near the edges by about 2 meV.", "Each mass is that of one parabolic band with as many electrons and the same conductivity or Seebeck coefficient.", "The values without an axis are for grains of all orientations side by side. In so low a symmetry the axes are the conductivity's principal ones, which are found anew at each doping and temperature.", "While one sign of carrier conducts, the coefficient depends on how the relaxation time changes with energy, and not on its length. The second set of values has scattering in proportion to the density of states, which in doped crystals missed measurements by more, nearly always falling short, and sometimes had the wrong sign.", "The highest power factor is sought among the dopings of 10¹⁷ to 10²¹ per cm³ that give the coefficient the carriers' own sign, and leave the Fermi level within 0.5 eV of the gap.", "Doping only moves the Fermi level in the static crystal's bands, which is crude at 10²¹ per cm³. Phonon drag and polarons are left out, and whether the crystal can be so doped or so heated isn't calculated.", "The remaining notes are on the crystal's structure and ground state.", "In a wide-gap oxide of Ti, V, Nb, Ta, Mo or W, the gap in r²SCAN is typically 0 to 15% below the measured edge of absorption, by our tests."], "caution": "The crystal's structure or ground state is in some doubt; see the notes after the results.", "structure": {"cell": {"a": 12.487, "b": 3.753, "c": 6.683, "beta": 106.94}, "sites": [["Ga", "4i", 0.0938, 0, 0.1951], ["Ta", "4i", 0.1911, 0, 0.769], ["O", "4i", 0.0647, 0, 0.8818], ["O", "4i", 0.1259, 0, 0.4925], ["O", "4i", 0.2722, 0, 0.1543], ["O", "4i", 0.3556, 0, 0.7932]], "relaxed_in": "r²SCAN", "starting_structure": "a calculated one from the Alexandria database"}, "values": {"net_doping_per_cm3": [1e+18, 1e+19, 1e+20, 1e+21], "seebeck_coefficient_microvolt_per_K": {"300 K": [-584, -387, -198, -58], "600 K": [-675, -477, -282, -112], "900 K": [-730, -532, -335, -154]}, "seebeck_coefficient_with_scattering_by_density_of_states_microvolt_per_K": {"300 K": [-529, -333, -149, -30], "600 K": [-618, -420, -226, -59], "900 K": [-669, -470, -274, -93]}, "seebeck_coefficient_by_axis_microvolt_per_K": {"best conducting": {"300 K": [-580, -383, -194, -69], "600 K": [-691, -493, -299, -132], "900 K": [-755, -557, -361, -182]}, "second": {"300 K": [-591, -394, -205, -50], "600 K": [-662, -464, -268, -89], "900 K": [-703, -504, -307, -115]}, "third": {"300 K": [-573, -375, -184, -22], "600 K": [-644, -446, -249, -75], "900 K": [-690, -492, -295, -113]}}, "conductivity_over_relaxation_time_1e18_per_ohm_m_s": {"300 K": [0.016, 0.16, 1.6, 13], "600 K": [0.014, 0.14, 1.4, 12], "900 K": [0.012, 0.12, 1.2, 10]}, "conductivity_over_relaxation_time_by_axis_1e18_per_ohm_m_s": {"best conducting": {"300 K": [0.023, 0.23, 2.3, 20], "600 K": [0.02, 0.2, 2.0, 19], "900 K": [0.019, 0.19, 1.9, 18]}, "second": {"300 K": [0.021, 0.21, 2.1, 17], "600 K": [0.019, 0.19, 1.9, 14], "900 K": [0.015, 0.15, 1.5, 11]}, "third": {"300 K": [0.0043, 0.043, 0.41, 2.2], "600 K": [0.0032, 0.032, 0.3, 1.9], "900 K": [0.0023, 0.023, 0.22, 1.6]}}, "fermi_level_above_the_conduction_band_bottom_eV": {"300 K": [-0.11, -0.05, 0.02, 0.16], "600 K": [-0.28, -0.16, -0.04, 0.14], "900 K": [-0.48, -0.3, -0.12, 0.1]}, "conductivity_mass_in_electron_masses": {"300 K": [1.7, 1.7, 1.8, 2.2], "600 K": [2.0, 2.0, 2.0, 2.4], "900 K": [2.3, 2.3, 2.4, 2.7]}, "seebeck_mass_in_electron_masses": {"300 K": [2.0, 2.0, 2.0, 2.0], "600 K": [2.0, 2.0, 2.0, 2.1], "900 K": [2.1, 2.1, 2.1, 2.1]}, "highest_power_factor_over_relaxation_time_1e10_W_per_m_K2_s": {"300 K": 6.8, "600 K": 16, "900 K": 25}, "doping_at_that_power_factor_per_cm3": {"300 K": 2e+20, "600 K": 5e+20, "900 K": 9e+20}, "seebeck_coefficient_at_that_power_factor_microvolt_per_K": {"300 K": -140, "600 K": -156, "900 K": -162}, "gap_of_these_bands_eV": 4.26}, "ground_state": {"method": "r²SCAN", "program": "dft", "energy_above_hull_meV_per_atom": 58, "magnetic_order": "none"}, "notes_on_the_results": {"notes": ["The bands have a gap of 4.26 eV, against a gap of 4.27 eV without spin–orbit coupling.", "Within 0.3 eV of their bottom, the conduction bands have minima at the zone-boundary point k = (0, 0, 0.5) (one valley) and at Γ (one valley, 0.21 eV higher). Here k is in the reciprocal axes of the conventional cell. Valleys with a barrier of under 15 meV between them count as one.", "The remaining notes are on the crystal's structure and ground state.", "The crystal lies 58 meV per atom above another structure of this formula, one built by analogy with a form of InTaO₄, in space group P2/c."]}, "run_times": {"this_property": ["r²SCAN+SOC single point with band energies, 2 runs (12 atoms, 72 k-points): 14 s (bands at 72 k-points) and 18 s (bands at 109 k-points) on 16 vCPUs (AMD EPYC).", "BoltzTraP2, band interpolation and Boltzmann transport (12 atoms, 10 bands, 141 irreducible k-points): 4 s on 4 vCPUs (Intel Xeon).", "BoltzTraP2, band interpolation and search for valleys (12 atoms, 10 bands, 141 irreducible k-points): 3 s on 4 vCPUs (Intel Xeon).", "Together these used 9.0 vCPU-minutes."]}}